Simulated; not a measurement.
{"formula": "AgGaO2", "space_group": "Pna2_1", "property": "lattice thermal conductivity", "of": {"temperature_K": 600}, "method": {"name": "the phonons' Boltzmann equation with three-phonon, four-phonon and isotope scattering, and wave-like tunnelling between branches, on forces from r²SCAN", "program": "The DFT code, phono3py 4.13 and FourPhonon 1.3, with our own scripts for the force constants", "known_error": "In our tests near 300 K, some in PBEsol, crystals that were too anharmonic for this method or had imaginary modes came out at 0.3 to 4 times the measured value."}, "notes": ["Wavevectors q are in the reciprocal axes of the conventional cell.", "The remaining notes are on the crystal's structure and ground state.", "A real form can lie above another if it is made at high pressure or temperature. DFT can also misrank two forms, as r²SCAN puts rutile above anatase, and hcp Co above bcc.", "r²SCAN puts Cu's and Ag's filled d levels too high, so such a compound's gap is typically 0.8 to 1.5 eV too narrow, and can close."], "caution": "Some of these results are doubtful; see the notes after them.", "values": {"conductivity_W_per_m_K": null}, "structure": {"cell": {"a": 5.531, "b": 7.161, "c": 5.504}, "sites": [["Ag", "4a", 0.0479, 0.1292, 0], ["Ga", "4a", 0.0624, 0.6243, 0.0035], ["O", "4a", 0.0395, 0.5814, 0.3327], ["O", "4a", 0.1173, 0.1669, 0.4267]], "relaxed_in": "r²SCAN", "starting_structure": "a measured one from the Crystallography Open Database"}, "ground_state": {"method": "r²SCAN", "program": "dft", "energy_above_hull_meV_per_atom": 89, "magnetic_order": "none"}, "notes_on_the_results": {"notes": ["The conductivity isn't settled, since at 600 K the calculated widths of its phonons are on average 16.0% of their frequencies, counting none as over 100%, and we trust this perturbation theory only up to 8%. Without four-phonon scattering, whose calculated rates are unsure once they are so high, the mean width would be 10.1%. The fitted force constants give no imaginary phonon.", "The solution itself came to 0.68 W/(m K), as a mean over directions. That and the figures below may be far off, and count as no values. In our tests, crystals that were too anharmonic mostly came out at 0.4 to 0.9 times their measured conductivities, but CuI at 4 times. The force constants were fitted to the forces in 86 randomly displaced supercells, with Born charges found by perturbation theory with r²SCAN.", "By direction, the solution came to 0.59 W/(m K) along a, 0.74 along b and 0.69 along c.", "The heat capacity is 2.85 MJ/(m³ K). In displacements as large as classical thermal motion's, the cubic forces are 29% of the harmonic ones. The strongest bonds set that figure, which says little of a loosely held atom. Over all the modes, most of which carry little heat, the phonons' widths are on average 16.0% of their frequencies, and would be 10.1% without four-phonon scattering. Four-phonon collisions make 42% of the scattering of those that carry the heat.", "Half of the heat is carried by phonons below 68 cm⁻¹, and nine tenths below 305, in a spectrum that reaches 764 and whose widest gap runs from 524 to 675. Half is carried by free paths of over 0.65 nm, in modes that hold 4.2% of the heat capacity. Half is carried by phonons that are faster than 1.4 km/s, and half by those that live longer than 0.53 ps. These medians follow whichever modes still carry the heat, so more scattering can raise them.", "By frequency, in steps of 50 cm⁻¹ from zero, the shares of the heat are 41, 19, 10, 10, 6, 4, 1, 0, 2 and 2%, with 5% above 500. By branch, counted from the lowest at each wavevector, the first 6 carry 14, 19, 5, 2, 2 and 1%, and the other 42 together 56%.", "These are the 8 modes with the largest shares of the heat on this mesh of 567 wavevectors, each with its number of equivalent wavevectors, its frequency, speed and lifetime, and their joint share: branch 2 at q = (0, 1/7, 1/9), ×4, 19 cm⁻¹, 2.3 km/s, 3.8 ps, 2.0%; branch 2 at q = (1/9, 1/7, 0), ×4, 18 cm⁻¹, 1.9 km/s, 5.0 ps, 1.8%; branch 2 at q = (1/9, 1/7, 1/9), ×8, 21 cm⁻¹, 1.8 km/s, 2.8 ps, 1.6%; branch 2 at q = (0, 1/7, 0), ×2, 12 cm⁻¹, 1.8 km/s, 8.3 ps, 1.5%; branch 2 at q = (0, 0, 1/9), ×2, 12 cm⁻¹, 1.7 km/s, 8.8 ps, 1.5%; branch 2 at q = (1/9, 0, 0), ×2, 9 cm⁻¹, 1.5 km/s, 10 ps, 1.3%; branch 3 at q = (0, 1/7, 0), ×2, 35 cm⁻¹, 5.1 km/s, 0.85 ps, 1.3%; branch 1 at q = (1/9, 1/7, 1/9), ×8, 17 cm⁻¹, 1.8 km/s, 1.9 ps, 1.1%. The modes nearest Γ also stand for the longer waves that the mesh misses, so their shares, and those of the lowest frequencies, depend on the mesh. The four-phonon rates are sampled at random, so the lifetime and share of a mode that is scattered mostly that way can be far off.", "It would be 38% higher without four-phonon scattering, the same with one isotope of each element, and the same by relaxation times, which treat every collision as resisting the flow. Tunnelling between modes gives 69% of it, or 0.46 W/(m K), which is left out of the shares of the heat above. Our own correction for the longest sound waves, which phono3py's mesh samples poorly, gives 2% of the conductivity. In grains of 100 nm, whose walls scatter every phonon, it is 0.67 W/(m K), or 99% as much. Of the heat in those grains, tunnelling aside, half is carried below 69 cm⁻¹ and nine tenths below 307, and the lowest three branches carry 37%. With the bulk crystal's tunnelling, the conductivity within such a grain is 0.59 W/(m K) along a, 0.74 along b and 0.69 along c. Tunnelling isn't calculated again for the mean values without four-phonon scattering, with one isotope of each element and in grains, but is held at 0.46 W/(m K).", "By the fitted force constants, the lowest optical mode at Γ is 39 cm⁻¹, with 86% of its kinetic energy on Ag; and the lowest mode of the waves that double the cell, at q = (0, 1/2, 0), is 29 cm⁻¹, moving the atoms mostly along a, with 71% of its kinetic energy on Ag, 19% on Ga and 10% on O. Under 40 cm⁻¹ the fit can be off by tens of cm⁻¹, and can hide a weak instability.", "At 600 K its phonons are strongly damped. Heat then also shifts their frequencies, which is left out, and can change the value by a third or more.", "A separate calculation of its harmonic spectrum, by frozen waves, found no imaginary mode at its own wavevectors.", "The remaining notes are on the crystal's structure and ground state.", "The crystal lies 89 meV per atom above another structure of this formula, one from the Materials Project in space group P6_3/mmc."]}, "run_times": {"this_property": ["Drawing of randomly displaced supercells: 2 s on 4 vCPUs (Intel Xeon).", "r²SCAN single point, 90 runs: from 10 s (48 atoms, 12 k-points) to 48 s (80 atoms, 18 k-points) on 16 vCPUs (AMD EPYC), summing to 31 min.", "r²SCAN DFPT permittivity and Born charges with their ground state (16 atoms, 96 k-points, 567-point k-mesh for the density and further k-points of its own for the field's response): 4.5 min on 16 vCPUs (AMD EPYC).", "phono3py and FourPhonon, phonon Boltzmann transport with three-phonon scattering and randomly sampled four-phonon processes, after a fit of force constants to given forces (16 atoms, 567 three-phonon q-points): 4.0 min on 16 vCPUs (Intel Xeon).", "Together these used 11 vCPU-hours."]}}